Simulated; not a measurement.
{"formula": "Sr3Au9In2", "space_group": "Immm", "property": "optical response and colour of a metal", "method": {"name": "r²SCAN", "program": "dft", "known_error": "In our tests on 21 metals, its reflectance near 633 nm missed the measured one by 4 percentage points in the median, but by 19 to 28 in copper, TiN and AuAl₂, and in an earlier test by 38 in VN."}, "notes": ["The spectrum is that of independent particles, without local fields or spin–orbit coupling. The free electrons' damping isn't calculated, but taken as 0.1 eV. The transitions between bands are smeared by 0.1 eV, and their lifetimes, which would smooth peaks and dips, are left out.", "A reflectance is a flat surface's at normal incidence, and the colour is that of its mirror reflection in daylight. They and ε are means over polarisations. The film is free-standing and has that mean ε, and the sunlight is AM1.5G. The sphere is far smaller than the wavelength, and a value for a range is a mean over photon energy.", "r²SCAN puts the filled d bands of Au too high, so any transitions from them begin too low, in a true metal by some tenths of an eV.", "The lowest plasmon is taken as the first energy at which ε₁ rises through zero with an ε₂ under 2, or under 5 if that zero is sharp."], "structure": {"cell": {"a": 4.619, "b": 9.958, "c": 13.965}, "sites": [["Sr", "2a", 0, 0, 0], ["Sr", "4i", 0, 0, 0.2884], ["Au", "2d", 0.5, 0, 0.5], ["Au", "8l", 0, 0.2905, 0.137], ["Au", "8l", 0, 0.3632, 0.3428], ["In", "4h", 0, 0.1862, 0.5]], "relaxed_in": "r²SCAN", "starting_structure": "a calculated one from the Alexandria database"}, "values": {"unscreened_plasma_energy_of_free_electrons_eV": 4.3, "least_unscreened_plasma_energy_over_polarisations_eV": 3.68, "polarisation_of_plasmon_and_onset": "along a", "lowest_plasmon_eV": null, "interband_onset_eV": null, "reflectance_percent": {"450 nm": 60, "550 nm": 67, "633 nm": 70, "650 nm": 70}, "permittivity_at_633_nm": {"ε1": -13, "ε2": 15}, "interband_ε2": {"0.5 eV": 79, "0.75 eV": 53, "1 eV": 39, "1.25 eV": 36, "1.5 eV": 25, "2 eV": 14, "3 eV": 5.7, "5 eV": 5.3}, "plasmonic_quality_−ε1/ε2_at_633_nm": 0.9, "colour_CIELAB": {"L*": 86, "a*": -1, "b*": 7, "C*": 7}, "sunlight_absorbed_by_an_opaque_piece_percent": 31, "daylight_through_a_10_nm_film_percent": 33, "width_of_hyperbolic_range_eV": 0.0, "absorption_of_a_small_sphere_in_water_um2_per_um3": {"400 to 700 nm": 28, "700 to 1350 nm": 4.1}, "mean_interband_ε2_from_800_to_2500_nm": 44}, "ground_state": {"method": "r²SCAN", "program": "dft", "energy_above_hull_meV_per_atom": 16, "magnetic_order": "none"}, "notes_on_the_results": {"notes": ["The free electrons' plasma energy is 4.30 eV (5.0 along a, 4.1 along b and 3.7 along c). The plasmon is given for light polarised along a, where the crystal conducts best. That polarisation's ε₁ first rises through zero at 5.18 eV, but with an ε₂ of 4.2 that is too damped to count as a plasmon. With such a loss a zero counts only if its width is under a fifth of its energy, and this one's width is more than that energy. That polarisation has no plasmon up to 23 eV.", "For light polarised along a, the ε₂ of the transitions between bands is already over 1 at 0.3 eV, the lowest energy that is looked at, so no onset is given.", "At 633 nm, depending on the polarisation, it reflects 70% along a, 72% along b and 69% along c, a contrast of 3 points.", "The absorption of a small sphere of it in water has no strong, clear peak between 0.5 and 5 eV, but rises to 75 μm² per μm³ by 5 eV. The sphere's plasmon needs ε₁ near −3.5 and a small ε₂.", "From 4.03 eV to 4.88 eV, ε₁ is negative for one polarisation and positive for another, and that is the widest of several such stretches. But to count as hyperbolic it has to be larger in size than ε₂ in both, and no such range is 0.05 eV wide. Within that stretch it comes nearest at 4.48 eV, where ε is −1.3 + 4.4i along a, 0.45 + 5.2i along b and −0.47 + 5.4i along c."]}, "run_times": {"this_property": ["r²SCAN single point with independent-particle optics (14 atoms, 288 k-points, 144-point k-mesh for the optics, 220 bands, k·p interpolation between the k-points): 84 s on 16 vCPUs (AMD EPYC)."]}}